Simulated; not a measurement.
{"formula": "Rb3TlCr2O8", "space_group": "P-3m1", "property": "band gap", "method": {"name": "HSE06, without phonons or spin–orbit coupling, but for the values that name the coupling", "program": "dft", "known_error": "We have no test on chromates, and in our tests on 35 oxides of other early transition metals with wide gaps, HSE06 lay 1.0 eV above the measured edge of absorption on average."}, "notes": ["The chromate ion also absorbs light below this gap, by an excitation within the ion, so the gap is no edge of absorption.", "HSE06's band edges were sought on its k-mesh, at points where the ground state's bands lie at or near their edges, and where its own levels pointed to a narrower gap. So a place that symmetry doesn't fix is usually taken from those bands, and is only rough.", "The change that spin–orbit coupling makes to the gap is from HSE06 made self-consistent with it.", "Coordinates of k are in the reciprocal axes of the conventional cell."], "values": {"band_gap_eV": 3.68, "gap_type": "indirect", "valence_top_at": "H", "conduction_bottom_at": "L", "least_direct_gap_eV": 3.76, "least_direct_gap_at": "near k = (0.36, 0.28, 0.5)", "band_gap_with_spin_orbit_eV": 3.65, "gap_type_with_spin_orbit": "indirect, but nearly direct", "least_direct_gap_with_spin_orbit_eV": 3.66}, "structure": {"cell": {"a": 6.145, "c": 8.122}, "sites": [["Rb", "1a", 0, 0, 0], ["Rb", "2d", "1/3", "2/3", 0.3269], ["Tl", "1b", 0, 0, 0.5], ["Cr", "2d", "1/3", "2/3", 0.7911], ["O", "2d", "1/3", "2/3", 0.9905], ["O", "6i", 0.1877, 0.8123, 0.7209]], "relaxed_in": "r²SCAN", "starting_structure": "a calculated one from the Alexandria database"}, "ground_state": {"method": "r²SCAN", "program": "dft", "energy_above_hull_meV_per_atom": 26, "band_gap_eV": 2.82, "band_gap_with_spin_orbit_eV": 2.79, "magnetic_order": "none"}, "run_times": {"this_property": ["HSE06 single point with band energies, 2 runs (14 atoms): 11 s (18 k-points, bands at 2 k-points) and 62 s (36 k-points, bands at 4 k-points) on 16 vCPUs (Intel Xeon).", "HSE06+SOC single point with band energies (14 atoms, 18 k-points, bands at 2 k-points): 59 s on 16 vCPUs (AMD EPYC).", "Together these used 35 vCPU-minutes."]}}